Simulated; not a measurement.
{"formula": "HfZrAuIn", "space_group": "P4mm", "property": "orbital make-up of the electronic states", "method": {"name": "r²SCAN, with Löwdin's projections of the states", "program": "our DFT code", "known_error": "In our tests on 61 crystals, our DFT code and VASP agreed within 0.05 eV on a centre and 1 point on a share nine times in ten, but another choice of orbitals often changes a share by 10 to 60% of itself, and typically moves a centre by 0.1 eV, or by 0.3 for an early metal's d and 0.7 for a metal's p."}, "notes": ["Our DFT code projects the states on free atoms' orbitals, made orthogonal by Löwdin's method, and our own script averages over energy, so counts and shares are approximate.", "A shell's centre is the mean energy of the middle 80% of its filled states, over all its element's atoms, and its marks are the means around their 10% and 90% points. Its count includes its share of the bonds, so a formally empty shell has one too.", "Energies are from the Fermi level, and states are counted down to −12 eV, or −17 for Hf 5d, Zr 4d, In 5s and In 5p. A shell may have gaps between its marks, so its centre is a mean and needn't be a level. Weight in a distant band can pull a mark far out, and the centre too.", "Densities of states are of both spins, and are converged to about 5%, except beside narrow peaks and in dips. Those at the Fermi level are averaged over about 0.1 eV, so beside a steep edge they take in its tail.", "The rest of the states lies in shells that aren't named, such as most elements' outer s, or in no orbital, as between the atoms. Most metals' empty p shells aren't projected on, so their neighbours' counts and shares take in part of that weight.", "These states are calculated without spin–orbit coupling, which would split Au 5d, Hf 5d and In 5p."], "values": {"filled_shells": {"Hf 5d": {"electrons_per_atom": 3.1, "centre_eV": -2.19, "lower_mark_eV": -6.0, "upper_mark_eV": -0.3}, "Zr 4d": {"electrons_per_atom": 3.1, "centre_eV": -1.81, "lower_mark_eV": -5.6, "upper_mark_eV": -0.3}, "Au 5d": {"electrons_per_atom": 9.5, "centre_eV": -5.32, "lower_mark_eV": -6.2, "upper_mark_eV": -3.7}, "In 5s": {"electrons_per_atom": 1.0, "centre_eV": -6.26, "lower_mark_eV": -8.7, "upper_mark_eV": -3.0}, "In 5p": {"electrons_per_atom": 2.3, "centre_eV": -2.99, "lower_mark_eV": -6.9, "upper_mark_eV": -0.9}}, "states_at_the_fermi_level_per_eV_per_atom": 0.67, "mean_states_per_eV_per_atom_in_ranges_from_the_fermi_level": {"−1.5 to 0 eV": 0.75, "−0.3 to 0 eV": 0.55, "0 to 0.3 eV": 0.82, "0 to 1.5 eV": 0.62}, "shares_at_the_fermi_level_percent": {"Zr 4d": 40, "Hf 5d": 37, "In 5p": 6, "Au 5d": 5, "In 5s": 1, "the rest": 11}, "states_at_the_fermi_level_per_eV_per_atom_of_its_element": {"Hf 5d": 1.0, "Zr 4d": 1.08, "Au 5d": 0.12, "In 5s": 0.018, "In 5p": 0.17}}, "structure": {"cell": {"a": 3.122, "c": 8.387}, "sites": [["Hf", "1a", 0, 0, 0], ["Zr", "1a", 0, 0, 0.4704], ["Au", "1b", 0.5, 0.5, 0.2291], ["In", "1b", 0.5, 0.5, 0.7367]], "relaxed_in": "r²SCAN", "starting_structure": "a calculated one from the Alexandria database"}, "ground_state": {"method": "r²SCAN", "program": "our DFT code", "energy_above_hull_meV_per_atom": 84, "magnetic_order": "none"}, "notes_on_the_results": {"notes": ["Within 1.5 eV of the Fermi level the density of states, per eV and atom and averaged over about 0.1 eV, is highest (1.12) at −0.70 eV. It stays above half of that from −1.28 to −0.28 eV. Within 1.5 eV of the Fermi level it is lowest (0.41) at the lower end of that range."]}, "run_times": {"this_property": ["Our DFT code, r²SCAN single point with density of states (4 atoms, 605 k-points, 3,528-point k-mesh for the density of states): 34 s on 4 vCPUs (AMD EPYC)."]}}